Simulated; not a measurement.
{"formula": "HfNbC2", "space_group": "P4/mmm", "property": "electric field gradients and quadrupole couplings", "method": {"name": "r²SCAN", "program": "dft", "known_error": "In our tests on 74 crystals, 83 quadrupole couplings of various elements lay typically 10% from the measured ones, and within 25% four times in five, though small ones can be far off."}, "notes": ["The gradients are for atoms at rest. Vzz is the tensor's principal value of largest size. A coupling is the size of eQVzz/h, for the isotope's tabulated quadrupole moment Q (Stone, IAEA, INDC(NDS)-0833, 2021). A site's number counts its element's sites in the structure's order.", "Spin–orbit coupling is left out, which can move the gradients at and beside Hf. In our tests it moved some heavy elements' by next to nothing, and Bi's in Bi₂Se₃ by over half."], "caution": "Some of these results are doubtful; see the notes after them.", "values": {"sites": {"Hf": {"Vzz_1e21_V_per_m2": 1.95, "asymmetry": 0.0, "isotope": "177Hf", "quadrupole_coupling_size_MHz": 159, "highest_NQR_line_MHz": 34.0}, "Nb": {"Vzz_1e21_V_per_m2": -3.13, "asymmetry": 0.0, "Vzz_axis": "along c (towards a neighbouring C)", "isotope": "93Nb", "quadrupole_coupling_size_MHz": 24.2, "highest_NQR_line_MHz": 4.03}, "C1": {"Vzz_1e21_V_per_m2": -0.25, "asymmetry": 0.0}, "C2": {"Vzz_1e21_V_per_m2": 0.17, "asymmetry": 0.0}}}, "structure": {"cell": {"a": 3.226, "c": 4.543}, "sites": [["Hf", "1a", 0, 0, 0], ["Nb", "1d", 0.5, 0.5, 0.5], ["C", "1b", 0, 0, 0.5], ["C", "1c", 0.5, 0.5, 0]], "relaxed_in": "r²SCAN", "starting_structure": "a calculated one from the Open Quantum Materials Database"}, "ground_state": {"method": "r²SCAN", "program": "dft", "energy_above_hull_meV_per_atom": 16, "magnetic_order": "none"}, "notes_on_the_results": {"notes": ["By Löwdin's projections, Nb's d orbitals hold 3.84 electrons, and dxy + dx²−y² − (dxz + dyz)/2 − dz² is −0.03, with z along the axis of Vzz. These counts move charge from anions to cations, so they compare only between sites with like neighbours, and to about 0.03 electron. A positive imbalance makes Vzz more positive, but uneven p orbitals, which aren't counted, often outweigh it.", "At Hf, C1 and C2, a coarser mesh of k-points may change the gradient by up to a quarter, or by 0.04 × 10²¹ V/m² where it is small.", "The remaining notes are on the crystal's structure and ground state.", "The crystal lies 16 meV per atom above another structure of this formula, one from the Materials Project in space group R-3m."]}, "run_times": {"this_property": ["r²SCAN single point with electric field gradients (4 atoms, 21,250 k-points): 11 s on 16 vCPUs (AMD EPYC).", "r²SCAN single point with electric field gradients (4 atoms, 8,112 k-points): 18 s on 4 vCPUs (AMD EPYC).", "r²SCAN single point (4 atoms, 4,500 k-points): 17 s on 4 vCPUs (AMD EPYC).", "Together these used 5.3 vCPU-minutes."]}}